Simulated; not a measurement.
{"formula": "PrCuGa3", "space_group": "I4mm", "property": "optical response and colour of a metal", "method": {"name": "r²SCAN", "program": "our DFT code", "known_error": "In our tests on 21 metals, its reflectance near 633 nm missed the measured one by 4 percentage points in the median, but by 19 to 28 in copper, TiN and AuAl₂, and in an earlier test by 38 in VN."}, "notes": ["The spectrum is that of independent particles, without local fields or spin–orbit coupling. The free electrons' damping isn't calculated, but taken as 0.1 eV. The transitions between bands are smeared by 0.1 eV, and their lifetimes, which would smooth peaks and dips, are left out.", "A reflectance is a flat surface's at normal incidence, and the colour is that of its mirror reflection in daylight. They and ε are means over polarisations. The film is free-standing and has that mean ε, and the sunlight is AM1.5G. The sphere is far smaller than the wavelength, and a value for a range is a mean over photon energy. The dip is the lowest clear local minimum from 390 to 750 nm, and its place is only rough.", "r²SCAN puts the filled d bands of Cu too high, so any transitions from them begin too low, in a true metal by some tenths of an eV. The 4f electrons of Pr are held in the core, so every transition from or to them is missing.", "The lowest plasmon is taken as the first energy at which ε₁ rises through zero with an ε₂ under 2, or under 5 if that zero is sharp. The strongest peak of energy loss can lie far higher. Over 8 eV ε₁ often grazes zero, so the plasmon can be many eV wide, and another zero could have counted. Its energy hasn't been tested against measurement.", "The remaining notes are on the crystal's structure and ground state.", "Pr is calculated as trivalent, with its 4f electrons held in the core, so their moment and levels are left out. Its PAW file is pslibrary's, regenerated with an added f projector that was set by agreement with VASP."], "caution": "The crystal's structure or ground state is in some doubt; see the notes after the results.", "values": {"unscreened_plasma_energy_of_free_electrons_eV": 4.92, "least_unscreened_plasma_energy_over_polarisations_eV": 4.23, "polarisation_of_plasmon_and_onset": "across c", "lowest_plasmon_eV": 13.75, "interband_onset_eV": null, "reflectance_percent": {"450 nm": 58, "550 nm": 59, "633 nm": 61, "650 nm": 60}, "permittivity_at_633_nm": {"ε1": -1.1, "ε2": 32}, "dip_in_reflectance": {"wavelength_nm": 700, "reflectance_percent": 55}, "interband_ε2": {"0.5 eV": 42, "0.75 eV": 45, "1 eV": 39, "1.25 eV": 39, "1.5 eV": 28, "2 eV": 30, "3 eV": 17, "5 eV": 8.1}, "plasmonic_quality_−ε1/ε2_at_633_nm": 0.04, "colour_CIELAB": {"L*": 82, "a*": 0, "b*": 1, "C*": 1}, "sunlight_absorbed_by_an_opaque_piece_percent": 38, "daylight_through_a_10_nm_film_percent": 17, "width_of_hyperbolic_range_eV": 0.0, "absorption_of_a_small_sphere_in_water_um2_per_um3": {"400 to 700 nm": 12, "700 to 1350 nm": 4.5}, "mean_interband_ε2_from_800_to_2500_nm": 39}, "structure": {"cell": {"a": 4.23, "c": 10.39}, "sites": [["Pr", "2a", 0, 0, 0], ["Cu", "2a", 0, 0, 0.3638], ["Ga", "2a", 0, 0, 0.5934], ["Ga", "4b", 0, 0.5, 0.2487]], "relaxed_in": "r²SCAN", "starting_structure": "a measured one from the Crystallography Open Database"}, "ground_state": {"method": "r²SCAN", "program": "our DFT code", "energy_above_hull_meV_per_atom": 0, "magnetic_order_without_4f_moments": "none"}, "notes_on_the_results": {"notes": ["The free electrons' plasma energy is 4.92 eV (5.2 across c and 4.2 along c). The plasmon is given for light polarised across c, where the crystal conducts best. That polarisation's ε₁ first rises through zero at 0.89 eV, but with an ε₂ of 38 that is too damped to count as a plasmon. The lowest zero that is sharp, or has little loss, is the plasmon at 13.75 eV.", "Up to 8 eV, the mean ε₂ of the transitions between bands has local peaks of 45 at 0.7 eV and 32 at 1.9 eV. For light polarised across c, the ε₂ of the transitions between bands is already over 1 at 0.3 eV, the lowest energy that is looked at, so no onset is given. A clear window, in which it stays under 1 just above the plasmon, is looked for only where the plasmon lies under 5 eV.", "At 633 nm, depending on the polarisation, it reflects 64% across c and 55% along c, a contrast of 9 points.", "The absorption of a small sphere of it in water has no strong, clear peak between 0.5 and 5 eV, but rises to 64 μm² per μm³ by 5 eV. The sphere's plasmon needs ε₁ near −3.5 and a small ε₂.", "From 1.97 eV to 2.85 eV, ε₁ is negative for one polarisation and positive for another, and that is the widest of several such stretches. But to count as hyperbolic it has to be larger in size than ε₂ in both, and no such range is 0.05 eV wide. Within that stretch it comes nearest at 2.28 eV, where ε is −6.1 + 26i across c and 1.3 + 20i along c.", "The remaining notes are on the crystal's structure and ground state.", "Learned potentials relaxed some other structures of this formula and put them higher, and DFT didn't calculate them, so one may still be lower."]}, "run_times": {"this_property": ["Our DFT code, r²SCAN single point with independent-particle optics (5 atoms, 600 k-points, 33 empty bands): 6.2 min on 4 vCPUs (AMD EPYC)."]}}